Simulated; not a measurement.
{"material": "Si₀.₄₆₈₇₅Ge₀.₅₃₁₂₅/Si₀.₃₁₂₅Ge₀.₆₈₇₅ on Ge₀.₉₀₆₂₅Sn₀.₀₉₃₇₅(001)", "family": "junctions of silicon, germanium and tin", "design": {"substrate": "Ge0.90625Sn0.09375", "face": "001", "first": "Si0.46875Ge0.53125", "second": "Si0.3125Ge0.6875"}, "junction": "Si₀.₄₆₈₇₅Ge₀.₅₃₁₂₅/Si₀.₃₁₂₅Ge₀.₆₈₇₅ on Ge₀.₉₀₆₂₅Sn₀.₀₉₃₇₅(001)", "substrate": "Ge0.90625Sn0.09375", "face": "001", "method": "VASP. Each layer is strained to the substrate's lattice and relaxed in r²SCAN+rVV10. Its band edges are HSE06's, plus the shift that spin–orbit coupling gives the valence edge in r²SCAN. A superlattice of the two, relaxed in r²SCAN, lines them up. An alloy's conduction edge is the centre of its lowest unfolded valley. Its valence edge comes from the centre of its cell's three top levels, split again by the standard three-band formula, with its parents' calculated splitting under this strain and the cell's own strength of spin–orbit coupling.", "check_against_measurements": {"summary": "Against 19 measured junctions on (001), the barrier for holes missed by 0.10 eV on average, which passed narrowly. Most were measured by only one laboratory each, 17 have pure silicon as one side, and only three differ in tin, by up to 10%. The four barriers for electrons all join silicon to alloys with at most 35% germanium, so those in germanium-rich or tin alloys are unchecked, as are junctions of germanium with its tin alloys, the (110) face and the gaps.", "properties": {"barrier for holes": {"bar": "met", "least_change_taken_as_resolved": "0.2 eV"}, "barrier for electrons": {"bar": "missed, with only four measured junctions against the six needed, though those were 0.05 eV off on average", "least_change_taken_as_resolved": "0.2 eV"}}}, "limits": "The atoms are at rest and the interfaces abrupt. Each layer is taken as coherent and uniform, whether or not it could be grown so. This method's gaps are mostly too small, by up to about 0.3 eV in cubic III–V compounds, 0.5 in cubic II–VI ones and 0.9 in ZnO, so it can close a narrow gap that is really open. Against the centre of the top levels in cells of 256 atoms, in r²SCAN without spin–orbit coupling, an alloy's valence edge was mostly within 0.04 eV, but up to 0.12 too low in alloys of very unlike anions, whose highest, partly localised level lay up to 0.18 above it. The small cell also mixes the valleys, so the conduction edge can lie 0.3 eV above the cell's lowest level, and is then uncertain by about 0.1.", "definition": "A barrier is the step in energy that a carrier meets in passing from the first layer into the second, as the mean of the superlattice's two interfaces. For electrons it is the second layer's conduction edge less the first's, and for holes the first layer's valence edge less the second's.", "barriers_eV": {"HSE06": {"electrons": 0.154, "holes": -0.066}, "HSE06 with spin–orbit coupling": {"electrons": 0.154, "holes": -0.075}}, "alignment_as_calculated": "of type II, with electrons in the first layer and holes in the second, whose edges lie 0.36 eV apart, though its smaller barrier is near enough to zero for the method's error to change the type", "first_layer": {"material": "Si0.46875Ge0.53125", "cell": "one special quasirandom structure of 32 atoms", "unstrained_a_by_Vegards_law_A": 5.548, "mean_strain_in_plane_percent": 3.33, "strain_along_growth_axis_percent": -2.73, "mean_tensile_stress_in_plane_GPa": 5.1, "mean_bond_lengths_A": {"Ge–Ge": 2.475, "Si–Ge": 2.431, "Si–Si": 2.394}, "band_gap_eV": {"HSE06": 0.445, "HSE06 with spin–orbit coupling": 0.431}, "HSE06_valleys_above_conduction_edge_eV": {"Δ": [0.58, 0.57, 0.0], "X": [0.67, 0.68, 0.18], "L": [0.46, 0.47, 0.46, 0.47], "Γ": [1.21]}, "splitting_of_top_two_valence_bands_from_its_parents_under_this_strain_eV": 0.387, "small_cells_own_highest_level_above_the_valence_edge_eV": -0.013, "structure_before_relaxing": {"cell_A": [[8.108, 0.0, 0.0], [0.0, 8.108, 0.0], [0.0, 0.0, 10.759]], "symbols": ["Ge", "Ge", "Ge", "Ge", "Si", "Si", "Si", "Ge", "Ge", "Si", "Ge", "Ge", "Si", "Ge", "Ge", "Ge", "Ge", "Si", "Si", "Si", "Si", "Ge", "Si", "Si", "Ge", "Ge", "Ge", "Si", "Si", "Si", "Ge", "Si"], "positions_A": [[0.0, 0.0, 0.672], [2.027, 0.0, 2.017], [2.027, 2.027, 3.362], [0.0, 2.027, 4.707], [0.0, 0.0, 6.052], [2.027, 0.0, 7.397], [2.027, 2.027, 8.742], [0.0, 2.027, 10.087], [0.0, 4.054, 0.672], [2.027, 4.054, 2.017], [2.027, 6.081, 3.362], [0.0, 6.081, 4.707], [0.0, 4.054, 6.052], [2.027, 4.054, 7.397], [2.027, 6.081, 8.742], [0.0, 6.081, 10.087], [4.054, 0.0, 0.672], [6.081, 0.0, 2.017], [6.081, 2.027, 3.362], [4.054, 2.027, 4.707], [4.054, 0.0, 6.052], [6.081, 0.0, 7.397], [6.081, 2.027, 8.742], [4.054, 2.027, 10.087], [4.054, 4.054, 0.672], [6.081, 4.054, 2.017], [6.081, 6.081, 3.362], [4.054, 6.081, 4.707], [4.054, 4.054, 6.052], [6.081, 4.054, 7.397], [6.081, 6.081, 8.742], [4.054, 6.081, 10.087]]}, "structure_after_relaxing": {"cell_A": [[8.108, 0.0, 0.0], [0.0, 8.108, 0.0], [0.0, 0.0, 10.793]], "symbols": ["Ge", "Ge", "Ge", "Ge", "Si", "Si", "Si", "Ge", "Ge", "Si", "Ge", "Ge", "Si", "Ge", "Ge", "Ge", "Ge", "Si", "Si", "Si", "Si", "Ge", "Si", "Si", "Ge", "Ge", "Ge", "Si", "Si", "Si", "Ge", "Si"], "positions_A": [[-0.036, 0.014, 0.699], [2.042, 0.004, 2.028], [2.058, 2.058, 3.394], [-0.028, 2.026, 4.743], [0.026, 0.013, 6.104], [2.043, 0.032, 7.393], [2.058, 1.998, 8.745], [0.0, 2.028, 10.064], [0.027, 4.041, 0.699], [2.044, 4.049, 2.029], [2.058, 6.049, 3.397], [-0.0, 6.08, 4.781], [-0.034, 4.04, 6.104], [2.042, 4.022, 7.392], [2.059, 6.112, 8.747], [-0.004, 6.081, 10.117], [4.088, 0.012, 0.638], [6.062, 0.031, 2.051], [6.049, 1.997, 3.395], [4.08, 2.026, 4.741], [4.03, 0.011, 6.049], [6.067, 0.027, 7.399], [6.05, 2.056, 8.746], [4.054, 2.028, 10.063], [4.026, 4.044, 0.639], [6.064, 4.024, 2.052], [6.049, 6.113, 3.398], [4.055, 6.08, 4.775], [4.088, 4.042, 6.049], [6.066, 4.026, 7.399], [6.05, 6.05, 8.748], [4.058, 6.081, 10.111]]}}, "second_layer": {"material": "Si0.3125Ge0.6875", "cell": "one special quasirandom structure of 32 atoms", "unstrained_a_by_Vegards_law_A": 5.582, "mean_strain_in_plane_percent": 2.71, "strain_along_growth_axis_percent": -2.22, "mean_tensile_stress_in_plane_GPa": 4.0, "mean_bond_lengths_A": {"Ge–Ge": 2.469, "Si–Ge": 2.429, "Si–Si": 2.39}, "band_gap_eV": {"HSE06": 0.532, "HSE06 with spin–orbit coupling": 0.51}, "HSE06_valleys_above_conduction_edge_eV": {"Δ": [0.47, 0.47, 0.0], "X": [0.59, 0.57, 0.14], "L": [0.26, 0.26, 0.26, 0.27], "Γ": [0.75]}, "splitting_of_top_two_valence_bands_from_its_parents_under_this_strain_eV": 0.305, "small_cells_own_highest_level_above_the_valence_edge_eV": -0.002, "structure_before_relaxing": {"cell_A": [[8.108, 0.0, 0.0], [0.0, 8.108, 0.0], [0.0, 0.0, 10.887]], "symbols": ["Si", "Si", "Ge", "Ge", "Si", "Ge", "Si", "Si", "Si", "Ge", "Ge", "Ge", "Ge", "Ge", "Si", "Ge", "Ge", "Ge", "Ge", "Si", "Ge", "Ge", "Ge", "Ge", "Ge", "Ge", "Ge", "Ge", "Ge", "Ge", "Si", "Si"], "positions_A": [[0.0, 0.0, 0.68], [2.027, 0.0, 2.041], [2.027, 2.027, 3.402], [0.0, 2.027, 4.763], [0.0, 0.0, 6.124], [2.027, 0.0, 7.485], [2.027, 2.027, 8.846], [0.0, 2.027, 10.207], [0.0, 4.054, 0.68], [2.027, 4.054, 2.041], [2.027, 6.081, 3.402], [0.0, 6.081, 4.763], [0.0, 4.054, 6.124], [2.027, 4.054, 7.485], [2.027, 6.081, 8.846], [0.0, 6.081, 10.207], [4.054, 0.0, 0.68], [6.081, 0.0, 2.041], [6.081, 2.027, 3.402], [4.054, 2.027, 4.763], [4.054, 0.0, 6.124], [6.081, 0.0, 7.485], [6.081, 2.027, 8.846], [4.054, 2.027, 10.207], [4.054, 4.054, 0.68], [6.081, 4.054, 2.041], [6.081, 6.081, 3.402], [4.054, 6.081, 4.763], [4.054, 4.054, 6.124], [6.081, 4.054, 7.485], [6.081, 6.081, 8.846], [4.054, 6.081, 10.207]]}, "structure_after_relaxing": {"cell_A": [[8.108, 0.0, 0.0], [0.0, 8.108, 0.0], [0.0, 0.0, 10.917]], "symbols": ["Si", "Si", "Ge", "Ge", "Si", "Ge", "Si", "Si", "Si", "Ge", "Ge", "Ge", "Ge", "Ge", "Si", "Ge", "Ge", "Ge", "Ge", "Si", "Ge", "Ge", "Ge", "Ge", "Ge", "Ge", "Ge", "Ge", "Ge", "Ge", "Si", "Si"], "positions_A": [[0.031, 0.026, 0.67], [2.004, 0.001, 2.012], [2.046, 1.994, 3.399], [0.003, 1.995, 4.806], [0.003, -0.007, 6.169], [1.999, 0.003, 7.541], [1.991, 2.024, 8.897], [0.033, 2.024, 10.263], [0.007, 4.027, 0.651], [2.0, 4.054, 2.019], [2.01, 6.113, 3.376], [0.008, 6.114, 4.8], [0.007, 4.062, 6.161], [2.026, 4.051, 7.562], [2.045, 6.084, 8.891], [0.005, 6.083, 10.241], [4.022, -0.031, 0.661], [6.104, 0.005, 2.006], [6.061, 2.021, 3.423], [4.049, 2.021, 4.77], [4.05, 0.027, 6.143], [6.107, -0.024, 7.52], [6.12, 2.02, 8.905], [4.023, 2.02, 10.212], [4.05, 4.085, 0.641], [6.11, 4.048, 2.012], [6.098, 6.085, 3.397], [4.046, 6.086, 4.761], [4.044, 4.026, 6.134], [6.078, 4.077, 7.539], [6.062, 6.088, 8.896], [4.049, 6.089, 10.19]]}}, "superlattice_before_relaxing": {"cell_A": [[8.108, 0.0, 0.0], [0.0, 8.108, 0.0], [0.0, 0.0, 32.565]], "symbols": ["Ge", "Ge", "Ge", "Ge", "Si", "Si", "Si", "Ge", "Ge", "Si", "Ge", "Ge", "Si", "Ge", "Ge", "Ge", "Ge", "Si", "Si", "Si", "Si", "Ge", "Si", "Si", "Ge", "Ge", "Ge", "Si", "Si", "Si", "Ge", "Si", "Ge", "Ge", "Ge", "Ge", "Ge", "Si", "Ge", "Ge", "Ge", "Si", "Si", "Si", "Ge", "Ge", "Ge", "Si", "Si", "Si", "Ge", "Ge", "Si", "Ge", "Si", "Si", "Si", "Ge", "Ge", "Ge", "Ge", "Ge", "Si", "Ge", "Ge", "Ge", "Ge", "Si", "Ge", "Ge", "Ge", "Ge", "Ge", "Ge", "Ge", "Ge", "Ge", "Ge", "Si", "Si", "Si", "Si", "Ge", "Ge", "Si", "Ge", "Ge", "Ge", "Ge", "Ge", "Ge", "Si", "Ge", "Ge", "Ge", "Ge"], "positions_A": [[8.071, 0.014, 0.699], [2.042, 0.004, 2.028], [2.058, 2.058, 3.394], [8.08, 2.026, 4.743], [0.026, 0.013, 6.104], [2.043, 0.032, 7.393], [2.058, 1.998, 8.745], [0.0, 2.028, 10.064], [0.027, 4.041, 0.699], [2.044, 4.049, 2.029], [2.058, 6.049, 3.397], [8.107, 6.08, 4.781], [8.074, 4.04, 6.104], [2.042, 4.022, 7.392], [2.059, 6.112, 8.747], [8.104, 6.081, 10.117], [4.088, 0.012, 0.638], [6.062, 0.031, 2.051], [6.049, 1.997, 3.395], [4.08, 2.026, 4.741], [4.03, 0.011, 6.049], [6.067, 0.027, 7.399], [6.05, 2.056, 8.746], [4.054, 2.028, 10.063], [4.026, 4.044, 0.639], [6.064, 4.024, 2.052], [6.049, 6.113, 3.398], [4.055, 6.08, 4.775], [4.088, 4.042, 6.049], [6.066, 4.026, 7.399], [6.05, 6.05, 8.748], [4.058, 6.081, 10.111], [8.071, 0.014, 11.492], [2.042, 0.004, 12.821], [2.058, 2.058, 14.187], [8.08, 2.026, 15.536], [0.027, 4.041, 11.492], [2.044, 4.049, 12.822], [2.058, 6.049, 14.19], [8.107, 6.08, 15.574], [4.088, 0.012, 11.431], [6.062, 0.031, 12.844], [6.049, 1.997, 14.188], [4.08, 2.026, 15.534], [4.026, 4.044, 11.432], [6.064, 4.024, 12.845], [6.049, 6.113, 14.191], [4.055, 6.08, 15.568], [0.031, 0.026, 16.86], [2.004, 0.001, 18.201], [2.046, 1.994, 19.589], [0.003, 1.995, 20.996], [0.003, 8.101, 22.358], [1.999, 0.003, 23.73], [1.991, 2.024, 25.087], [0.033, 2.024, 26.452], [0.007, 4.027, 16.84], [2.0, 4.054, 18.209], [2.01, 6.113, 19.565], [0.008, 6.114, 20.989], [0.007, 4.062, 22.351], [2.026, 4.051, 23.751], [2.045, 6.084, 25.08], [0.005, 6.083, 26.43], [4.022, 8.077, 16.85], [6.104, 0.005, 18.195], [6.061, 2.021, 19.612], [4.049, 2.021, 20.959], [4.05, 0.027, 22.332], [6.107, 8.084, 23.709], [6.12, 2.02, 25.094], [4.023, 2.02, 26.401], [4.05, 4.085, 16.831], [6.11, 4.048, 18.202], [6.098, 6.085, 19.586], [4.046, 6.086, 20.951], [4.044, 4.026, 22.324], [6.078, 4.077, 23.728], [6.062, 6.088, 25.086], [4.049, 6.089, 26.379], [0.031, 0.026, 27.776], [2.004, 0.001, 29.118], [2.046, 1.994, 30.506], [0.003, 1.995, 31.913], [0.007, 4.027, 27.757], [2.0, 4.054, 29.125], [2.01, 6.113, 30.482], [0.008, 6.114, 31.906], [4.022, 8.077, 27.767], [6.104, 0.005, 29.112], [6.061, 2.021, 30.529], [4.049, 2.021, 31.876], [4.05, 4.085, 27.747], [6.11, 4.048, 29.119], [6.098, 6.085, 30.503], [4.046, 6.086, 31.867]]}, "superlattice_after_relaxing": {"cell_A": [[8.108, 0.0, 0.0], [0.0, 8.108, 0.0], [0.0, 0.0, 32.565]], "symbols": ["Ge", "Ge", "Ge", "Ge", "Si", "Si", "Si", "Ge", "Ge", "Si", "Ge", "Ge", "Si", "Ge", "Ge", "Ge", "Ge", "Si", "Si", "Si", "Si", "Ge", "Si", "Si", "Ge", "Ge", "Ge", "Si", "Si", "Si", "Ge", "Si", "Ge", "Ge", "Ge", "Ge", "Ge", "Si", "Ge", "Ge", "Ge", "Si", "Si", "Si", "Ge", "Ge", "Ge", "Si", "Si", "Si", "Ge", "Ge", "Si", "Ge", "Si", "Si", "Si", "Ge", "Ge", "Ge", "Ge", "Ge", "Si", "Ge", "Ge", "Ge", "Ge", "Si", "Ge", "Ge", "Ge", "Ge", "Ge", "Ge", "Ge", "Ge", "Ge", "Ge", "Si", "Si", "Si", "Si", "Ge", "Ge", "Si", "Ge", "Ge", "Ge", "Ge", "Ge", "Ge", "Si", "Ge", "Ge", "Ge", "Ge"], "positions_A": [[8.074, 0.008, 0.726], [2.042, 0.003, 2.053], [2.057, 2.06, 3.409], [8.08, 2.027, 4.757], [0.026, 0.011, 6.108], [2.044, 0.032, 7.392], [2.059, 1.997, 8.738], [-0.0, 2.027, 10.05], [0.026, 4.047, 0.715], [2.042, 4.05, 2.042], [2.062, 6.046, 3.412], [8.107, 6.079, 4.787], [8.074, 4.042, 6.11], [2.042, 4.023, 7.393], [2.06, 6.113, 8.743], [8.103, 6.081, 10.106], [4.085, 0.031, 0.666], [6.062, 0.032, 2.069], [6.051, 1.998, 3.41], [4.08, 2.027, 4.749], [4.029, 0.011, 6.053], [6.066, 0.026, 7.397], [6.049, 2.056, 8.737], [4.055, 2.028, 10.053], [4.026, 4.024, 0.656], [6.063, 4.023, 2.066], [6.046, 6.112, 3.41], [4.055, 6.079, 4.786], [4.088, 4.042, 6.055], [6.065, 4.026, 7.398], [6.048, 6.048, 8.742], [4.059, 6.081, 10.105], [8.069, 0.015, 11.473], [2.038, 0.005, 12.798], [2.055, 2.053, 14.168], [8.084, 2.022, 15.532], [0.027, 4.039, 11.475], [2.039, 4.047, 12.807], [2.051, 6.053, 14.162], [8.112, 6.084, 15.564], [4.092, 0.013, 11.421], [6.067, 0.032, 12.831], [6.055, 1.997, 14.177], [4.078, 2.024, 15.497], [4.026, 4.042, 11.423], [6.069, 4.022, 12.831], [6.058, 6.112, 14.173], [4.051, 6.083, 15.514], [0.027, 0.011, 16.899], [2.012, 0.014, 18.211], [2.046, 1.995, 19.607], [0.004, 1.994, 21.011], [0.006, 8.097, 22.363], [1.998, 0.003, 23.736], [1.989, 2.022, 25.089], [0.035, 2.024, 26.452], [-0.01, 4.041, 16.878], [2.006, 4.04, 18.211], [2.02, 6.112, 19.559], [0.014, 6.115, 20.987], [0.009, 4.065, 22.355], [2.025, 4.051, 23.759], [2.045, 6.086, 25.081], [0.006, 6.084, 26.427], [4.025, 8.112, 16.846], [6.096, 0.004, 18.216], [6.061, 2.018, 19.634], [4.048, 2.021, 20.974], [4.047, 0.028, 22.342], [6.109, 8.082, 23.71], [6.122, 2.019, 25.095], [4.022, 2.017, 26.399], [4.066, 4.049, 16.835], [6.103, 4.048, 18.236], [6.087, 6.088, 19.607], [4.04, 6.086, 20.967], [4.042, 4.025, 22.335], [6.08, 4.079, 23.732], [6.063, 6.089, 25.086], [4.049, 6.092, 26.373], [0.031, 0.025, 27.772], [2.0, -0.004, 29.112], [2.049, 1.993, 30.487], [0.004, 2.023, 31.878], [0.01, 4.029, 27.75], [2.002, 4.059, 29.12], [2.007, 6.116, 30.487], [-0.005, 6.086, 31.903], [4.022, 8.074, 27.767], [6.108, 0.005, 29.109], [6.057, 2.033, 30.509], [4.048, 2.022, 31.855], [4.046, 4.089, 27.734], [6.107, 4.049, 29.093], [6.099, 6.074, 30.486], [4.057, 6.086, 31.854]]}, "run_times": ["r²SCAN+rVV10 relaxation of a strained layer in VASP, 2 runs (32 atoms): 1,314 to 2,672 s each on 16 vCPUs (AMD EPYC, Intel Xeon).", "r²SCAN and HSE06 levels of a strained layer in VASP, 2 runs (32 atoms): 1,341 to 2,101 s each on 16 vCPUs (AMD EPYC, Intel Xeon).", "r²SCAN levels of a strained layer, without and with spin–orbit coupling, in VASP, 2 runs (32 atoms): 867 to 1,049 s each on 16 vCPUs (Intel Xeon).", "r²SCAN relaxation of the superlattice in VASP (96 atoms): 888 s on 60 vCPUs (AMD EPYC)."]}